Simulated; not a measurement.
{"formula": "VRu4Ga3", "space_group": "I4/mmm", "property": "Mössbauer parameters", "of": {"nucleus": "99Ru"}, "method": {"name": "r²SCAN", "program": "dft", "known_error": "In our tests its isomer shifts missed 11 measured ones by 0.06 mm/s on average, of a range of 1.9."}, "notes": ["The parameters are for atoms at rest. Velocities are for the γ ray of 89.4 keV. The coupling is eQVzz, for the excited level's tabulated quadrupole moment Q of +231 mb (Stone, IAEA, INDC(NDS)-0833, 2021).", "The isomer shift is against Ru metal, from the density at the nucleus by a straight line that is fitted to the measured shifts of 11 sites. Four of those are complex ions, which we calculated in salts of our own choice. We haven't compared this nucleus's calculated couplings with measured ones."], "values": {"sites": {"Ru": {"isomer_shift_mm_per_s": -0.45, "quadrupole_coupling_mm_per_s": 0.05, "Vzz_1e21_V_per_m2": 0.67, "asymmetry": 0.34, "Vzz_axis": "at right angles to c"}}}, "structure": {"cell": {"a": 4.237, "c": 11.938}, "sites": [["V", "2a", 0, 0, 0], ["Ru", "8g", 0, 0.5, 0.1253], ["Ga", "2b", 0, 0, 0.5], ["Ga", "4e", 0, 0, 0.2496]], "relaxed_in": "r²SCAN", "starting_structure": "a calculated one from the Alexandria database"}, "ground_state": {"method": "r²SCAN", "program": "dft", "energy_above_hull_meV_per_atom": 1, "magnetic_order": "none"}, "notes_on_the_results": {"notes": ["By Löwdin's projections, Ru's d orbitals hold 7.48 electrons, and dxy + dx²−y² − (dxz + dyz)/2 − dz² is +0.05, with z along the axis of Vzz. These counts move charge from anions to cations, so they compare only between sites with like neighbours, and to about 0.03 electron. A positive imbalance makes Vzz more positive, but uneven p orbitals, which aren't counted, often outweigh it."]}, "run_times": {"this_property": ["r²SCAN single point with electric field gradients (8 atoms, 4,000 k-points): 15 s on 16 vCPUs (AMD EPYC).", "r²SCAN single point with electric field gradients (8 atoms, 1,728 k-points): 26 s on 4 vCPUs (AMD EPYC).", "r²SCAN single point (8 atoms, 864 k-points): 21 s on 4 vCPUs (AMD EPYC).", "Together these used 7.1 vCPU-minutes."]}}